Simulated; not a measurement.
{"material": "amorphous SiO₂/largely crystalline HfO₂ with an oxide layer of 50% W and 50% Zr", "family": "dipole layers between amorphous silica and largely crystalline hafnia", "design": {"dopant": "W", "codopant": "Zr", "share": 50}, "added_cations_1e14_per_cm2": {"W": 3.63, "Zr": 3.63}, "method": "Learned potentials made this structure. NEP89 quenched the two films, and PET-MAD relaxed them, and then, with every mass set to 25 u, melted the middle of the stack at 5000 K, held it at 3200 K for 4.5 ps, cooled it to 1400 K in 9 ps and then to 100 K, and relaxed it. r²SCAN at 500 eV (PAW, Γ point, dipole correction) then relaxed it for up to 12 steps, towards 0.12 eV/Å. Atoms tagged 0 stayed where the potentials put them, and those tagged 2 moved as one body. The undoped stacks' and crystalline oxides' values were calculated beforehand in the DFT code, with the same PAW files. A threshold shift is the vacuum step of a blank, which is the same stack with a layer of HfO₂, less this stack's.", "check_against_measurements": "This method missed its check: for six elements, differences between mean shifts were 0.32 V off, where 0.25 was allowed and predicting no change gives 0.44. That supports a large change's direction, and not its size. The other quantities are unchecked. No measured shift was compared for W. No measured shift was compared for Zr.", "limits": "There is no silicon channel, gate metal or fixed charge, and the layer was put at the interface by hand. The potentials have no explicit long-range electrostatics. PET-MAD's energies favour large dipoles more than r²SCAN's do, so it probably exaggerates differences between layers. The slab's free faces can set its gap. The melt's height is fixed by an assumed volume for each oxide, which the added thickness mostly repeats.", "note": "This is one small glass. Its step scatters from glass to glass by 0.6 to 1.2 V, depending on the layer, so only the mean of many is a prediction. A state's shares are as the DFT code divides it among the atoms, and another division would give other shares.", "zero_of_the_shifts": "The blank only adds HfO₂ to HfO₂, which should shift nothing, yet its vacuum step lies 0.26 ± 0.05 V from that of the stack with no layer, for an unknown cause. So the zero of these shifts is unsure by about that much, and those from the blank were mostly more negative than the measured ones. This layer's mean shift is negative from the blank and positive from the stack with no layer, so the calculation doesn't show which way it moves a threshold.", "threshold_shift_of_all_cells_V": {"mean": -0.053, "standard_error": 0.065, "cells": 128, "mean_from_the_stack_with_no_layer": 0.211}, "r2SCAN": {"vacuum_step_hafnia_less_silica_eV": -1.005, "slab_gap_eV": 3.082, "highest_filled_state_shares": {"Si": 0.0, "O": 0.96, "Hf": 0.04, "W": 0.0, "Zr": 0.0}, "lowest_empty_state_shares": {"Si": 0.01, "O": 0.4, "Hf": 0.03, "W": 0.54, "Zr": 0.02}, "threshold_shift_V": -0.474, "largest_force_left_eV_per_angstrom": 0.064, "dopants": {"W": {"effective_coordination_number": 4.3, "oxygen_bond_angstrom": 1.819, "share_of_its_oxygens_on_Si": 0.39, "share_of_its_oxygens_on_Hf": 0.33}, "Zr": {"effective_coordination_number": 4.84, "oxygen_bond_angstrom": 2.056, "share_of_its_oxygens_on_Si": 0.22, "share_of_its_oxygens_on_Hf": 0.56}}, "Si_O_Si_bridges": 42, "oxygens_on_one_Si": 12, "O_O_bonds": 0}, "structure_from_the_learned_potentials": {"cell_angstrom": [10.5, 10.5, 30.0], "elements": "Si O Si O O O O O O Si O O Si O O O Si O O O Si O O O Si O O O O O Si O Si Si Si Si Si Si O O O O O Si Si O O O Si O O Si O Si Si O O Si O Si O O O O Si O O O O O Si O O Hf O O O O O O O O Hf Hf O Hf O O Hf O O O O O O O O O Hf Hf Hf Hf Hf Hf Hf O Hf O O O O O Hf Hf Hf Hf O O O Hf O O O Hf O O O Hf O O O O O Hf Hf O O O O Hf O Hf O O W O Zr O O O O W O O W Zr O O O O O O O O O Zr Zr O O O O W", "tags": "0010100110000100011111110000010100001110001101101101011001100100011011102112212211121121212121122212121112211112112122112222112222121221121212211111111111111111111111111111", "positions_angstrom": [[4.132, 8.754, 5.915], [2.688, 8.373, 5.213], [9.319, 0.755, 12.68], [7.721, 10.191, 6.276], [3.248, 8.11, 9.839], [3.812, 10.216, 6.522], [1.936, 1.716, 6.033], [3.154, 0.358, 10.475], [2.764, 3.888, 13.652], [5.612, 3.394, 6.626], [0.353, 2.418, 8.123], [10.269, 0.332, 6.629], [8.254, 7.881, 8.45], [9.483, 2.919, 10.278], [8.756, 3.938, 7.885], [3.432, 5.638, 8.333], [9.342, 2.672, 8.716], [0.065, 1.697, 12.212], [1.97, 6.244, 12.66], [6.629, 2.947, 10.788], [2.909, 5.502, 13.753], [5.798, 5.286, 10.066], [0.206, 8.619, 13.759], [1.514, 6.159, 9.989], [0.407, 1.832, 6.584], [3.043, 1.366, 8.302], [9.001, 9.326, 8.433], [4.945, 4.82, 6.203], [0.233, 7.231, 5.534], [10.249, 7.133, 11.659], [9.237, 6.753, 5.973], [0.419, 4.445, 11.69], [8.638, 3.799, 6.258], [2.546, 6.866, 8.958], [3.883, 5.871, 6.778], [1.753, 7.31, 6.06], [0.9, 5.966, 11.477], [2.943, 9.326, 10.901], [4.143, 2.955, 10.19], [9.83, 2.774, 5.757], [2.514, 5.866, 5.883], [5.71, 3.415, 8.231], [6.028, 2.535, 16.473], [2.753, 2.513, 14.501], [7.04, 8.724, 6.057], [5.173, 5.198, 17.343], [9.217, 9.88, 19.045], [8.46, 1.379, 8.238], [5.569, 3.659, 9.82], [8.924, 3.479, 13.548], [4.424, 7.41, 6.803], [6.979, 6.13, 10.822], [5.634, 8.903, 5.252], [5.589, 6.874, 13.404], [0.35, 2.909, 11.187], [9.16, 6.843, 7.596], [8.917, 5.226, 5.545], [3.024, 1.835, 9.841], [7.817, 7.145, 9.841], [3.354, 1.25, 6.734], [6.888, 8.104, 7.578], [7.867, 5.041, 11.66], [7.098, 3.296, 5.961], [4.581, 2.198, 6.222], [8.854, 0.055, 7.388], [1.266, 1.972, 14.664], [4.436, 5.77, 13.242], [1.863, 7.658, 7.68], [6.365, 7.065, 12.014], [6.396, 6.452, 14.795], [0.063, 8.664, 12.11], [8.114, 7.74, 5.31], [9.224, 1.501, 24.733], [7.048, 9.009, 19.317], [7.94, 5.03, 21.152], [6.415, 1.499, 24.783], [9.225, 5.004, 24.731], [10.365, 1.907, 20.16], [1.485, 3.25, 22.971], [3.98, 8.5, 24.734], [5.228, 4.95, 20.285], [3.224, 6.663, 19.027], [2.771, 7.002, 17.039], [0.019, 10.248, 24.36], [8.187, 8.449, 21.009], [3.918, 3.415, 20.568], [3.975, 1.506, 24.729], [6.273, 7.09, 19.581], [7.852, 1.501, 23.26], [5.091, 9.114, 20.163], [4.016, 6.749, 22.774], [5.285, 10.291, 15.306], [9.231, 8.502, 24.734], [1.561, 8.495, 17.288], [4.449, 7.961, 16.803], [3.972, 5.004, 24.735], [6.414, 4.999, 24.784], [4.01, 3.257, 22.774], [6.051, 8.456, 15.889], [5.269, 6.75, 24.36], [9.639, 5.552, 16.992], [2.604, 5.002, 23.258], [6.61, 5.298, 18.796], [9.204, 6.619, 20.633], [4.414, 7.034, 20.592], [6.735, 3.251, 22.97], [0.022, 6.75, 24.355], [1.047, 1.454, 17.35], [1.163, 10.037, 20.194], [8.079, 1.404, 21.182], [10.347, 4.69, 20.374], [9.261, 3.249, 22.776], [1.496, 5.538, 19.654], [8.984, 3.207, 20.684], [7.852, 5.001, 23.26], [3.324, 10.169, 20.472], [9.264, 10.249, 22.776], [1.165, 5.001, 24.781], [4.835, 2.46, 18.92], [9.762, 0.135, 20.752], [1.165, 1.499, 24.787], [6.421, 8.502, 24.785], [6.738, 10.25, 22.968], [5.264, 3.251, 24.358], [7.247, 8.471, 17.441], [0.479, 7.179, 20.13], [6.74, 6.752, 22.973], [5.272, 10.249, 24.358], [1.488, 10.251, 22.972], [4.015, 10.247, 22.777], [3.643, 1.352, 13.693], [9.265, 6.752, 22.774], [2.803, 5.086, 21.177], [2.607, 8.502, 23.26], [2.601, 1.501, 23.26], [3.094, 1.563, 21.134], [1.035, 5.74, 17.669], [1.491, 6.752, 22.966], [7.454, 3.32, 19.142], [0.015, 3.249, 24.36], [10.069, 3.791, 16.27], [7.856, 8.501, 23.261], [1.172, 8.499, 24.783], [6.455, 0.369, 18.577], [6.841, 1.986, 17.963], [8.415, 1.687, 17.219], [10.207, 1.878, 15.86], [2.471, 3.599, 19.103], [2.997, 0.219, 18.52], [9.467, 0.485, 14.281], [5.093, 8.297, 13.968], [4.04, 10.045, 13.965], [9.968, 10.04, 16.472], [7.64, 4.846, 16.766], [7.533, 3.343, 12.501], [6.06, 4.554, 15.723], [6.235, 3.635, 13.689], [2.65, 9.517, 14.766], [7.889, 1.446, 12.356], [1.682, 2.535, 10.39], [9.649, 7.256, 15.858], [2.908, 8.344, 21.202], [9.43, 9.805, 11.896], [1.422, 9.134, 11.415], [8.627, 6.093, 18.706], [0.861, 10.06, 18.19], [3.036, 2.153, 17.844], [2.714, 6.07, 15.237], [7.849, 8.917, 14.678], [3.906, 9.349, 12.207], [3.411, 2.763, 15.967], [9.532, 8.923, 15.143]]}, "structure_after_r2SCAN": {"cell_angstrom": [10.5, 10.5, 30.0], "elements": "Si O Si O O O O O O Si O O Si O O O Si O O O Si O O O Si O O O O O Si O Si Si Si Si Si Si O O O O O Si Si O O O Si O O Si O Si Si O O Si O Si O O O O Si O O O O O Si O O Hf O O O O O O O O Hf Hf O Hf O O Hf O O O O O O O O O Hf Hf Hf Hf Hf Hf Hf O Hf O O O O O Hf Hf Hf Hf O O O Hf O O O Hf O O O Hf O O O O O Hf Hf O O O O Hf O Hf O O W O Zr O O O O W O O W Zr O O O O O O O O O Zr Zr O O O O W", "tags": "0010100110000100011111110000010100001110001101101101011001100100011011102112212211121121212121122212121112211112112122112222112222121221121212211111111111111111111111111111", "positions_angstrom": [[4.132, 8.754, 5.915], [2.688, 8.373, 5.213], [9.4, 0.636, 12.717], [7.721, 10.191, 6.276], [3.322, 8.059, 9.821], [3.812, 10.216, 6.522], [1.936, 1.716, 6.033], [3.386, 0.272, 10.472], [3.059, 3.716, 13.525], [5.612, 3.394, 6.626], [0.353, 2.418, 8.123], [10.269, 0.332, 6.629], [8.254, 7.881, 8.45], [9.521, 2.837, 10.289], [8.756, 3.938, 7.885], [3.432, 5.638, 8.333], [9.342, 2.672, 8.716], [0.1, 1.613, 12.223], [2.039, 6.076, 12.682], [6.708, 2.848, 10.714], [3.124, 5.334, 13.638], [5.851, 5.229, 10.088], [0.514, 8.55, 13.648], [1.546, 6.126, 9.99], [0.407, 1.832, 6.584], [3.043, 1.366, 8.302], [9.001, 9.326, 8.433], [4.945, 4.82, 6.203], [0.233, 7.231, 5.534], [10.34, 7.047, 11.669], [9.237, 6.753, 5.973], [0.511, 4.335, 11.644], [8.638, 3.799, 6.258], [2.546, 6.866, 8.958], [3.883, 5.871, 6.778], [1.753, 7.31, 6.06], [0.975, 5.865, 11.483], [3.016, 9.262, 10.896], [4.187, 2.909, 10.212], [9.83, 2.774, 5.757], [2.514, 5.866, 5.883], [5.71, 3.415, 8.231], [6.498, 2.235, 16.359], [3.108, 2.348, 14.384], [7.04, 8.724, 6.057], [5.654, 4.834, 17.333], [9.673, 9.437, 18.91], [8.46, 1.379, 8.238], [5.609, 3.611, 9.825], [9.002, 3.498, 13.471], [4.424, 7.41, 6.803], [7.08, 6.054, 10.791], [5.634, 8.903, 5.252], [5.746, 6.73, 13.348], [0.407, 2.794, 11.178], [9.16, 6.843, 7.596], [8.917, 5.226, 5.545], [3.114, 1.748, 9.861], [7.866, 7.105, 9.817], [3.354, 1.25, 6.734], [6.888, 8.104, 7.578], [7.985, 4.934, 11.551], [7.098, 3.296, 5.961], [4.581, 2.198, 6.222], [8.854, 0.055, 7.388], [1.635, 1.756, 14.51], [4.556, 5.733, 12.989], [1.863, 7.658, 7.68], [6.579, 7.0, 12.012], [6.519, 6.233, 14.729], [0.166, 8.598, 12.024], [8.114, 7.74, 5.31], [9.812, 1.054, 24.647], [7.549, 8.6, 19.196], [8.48, 4.585, 21.052], [7.003, 1.051, 24.697], [9.813, 4.556, 24.644], [10.811, 1.412, 19.925], [2.073, 2.802, 22.885], [4.568, 8.052, 24.648], [5.762, 4.523, 20.199], [3.725, 6.224, 18.95], [3.169, 6.638, 17.007], [0.607, 9.801, 24.273], [8.767, 8.053, 20.911], [4.47, 2.977, 20.473], [4.563, 1.059, 24.643], [6.824, 6.678, 19.564], [8.44, 1.053, 23.174], [5.586, 8.713, 20.0], [4.604, 6.302, 22.688], [5.558, 10.086, 15.331], [9.819, 8.054, 24.647], [1.957, 8.115, 17.27], [4.806, 7.671, 16.774], [4.56, 4.556, 24.648], [7.002, 4.552, 24.698], [4.598, 2.809, 22.688], [6.359, 8.226, 15.838], [5.857, 6.303, 24.274], [10.114, 5.254, 16.878], [3.192, 4.554, 23.172], [7.157, 4.91, 18.74], [9.757, 6.19, 20.572], [4.932, 6.597, 20.5], [7.323, 2.803, 22.884], [0.61, 6.303, 24.269], [1.587, 1.126, 17.205], [1.648, 9.601, 20.102], [8.609, 0.96, 21.1], [10.895, 4.221, 20.335], [9.849, 2.802, 22.69], [2.016, 5.069, 19.581], [9.517, 2.752, 20.573], [8.44, 4.553, 23.173], [3.816, 9.738, 20.354], [9.852, 9.801, 22.69], [1.753, 4.553, 24.695], [5.375, 2.052, 18.807], [10.228, -0.356, 20.635], [1.753, 1.052, 24.701], [7.009, 8.054, 24.699], [7.326, 9.802, 22.882], [5.852, 2.803, 24.271], [7.632, 8.02, 17.331], [1.035, 6.716, 20.094], [7.328, 6.304, 22.887], [5.86, 9.801, 24.272], [2.076, 9.803, 22.885], [4.603, 9.8, 22.691], [4.031, 1.189, 13.603], [9.853, 6.304, 22.687], [3.359, 4.64, 21.085], [3.195, 8.054, 23.174], [3.189, 1.053, 23.174], [3.657, 1.121, 21.04], [1.504, 5.341, 17.61], [2.079, 6.305, 22.88], [7.972, 2.911, 19.027], [0.603, 2.802, 24.274], [10.49, 3.469, 16.209], [8.444, 8.053, 23.175], [1.759, 8.051, 24.697], [6.947, -0.053, 18.385], [7.289, 1.609, 17.841], [8.868, 1.336, 17.095], [10.654, 1.567, 15.799], [3.016, 3.157, 19.007], [3.468, -0.152, 18.416], [9.656, 0.346, 14.295], [5.31, 8.169, 13.932], [4.27, 9.886, 14.008], [10.462, 9.748, 16.375], [8.111, 4.626, 16.628], [7.636, 3.248, 12.425], [6.484, 4.286, 15.672], [6.317, 3.535, 13.591], [2.896, 9.542, 14.933], [7.974, 1.348, 12.404], [1.729, 2.346, 10.414], [10.114, 6.977, 15.736], [3.454, 7.91, 21.113], [9.476, 9.69, 11.921], [1.424, 9.14, 11.202], [9.181, 5.692, 18.635], [1.349, 9.75, 18.096], [3.554, 1.778, 17.69], [3.044, 5.838, 15.155], [8.193, 8.643, 14.667], [3.82, 9.153, 12.297], [3.792, 2.577, 15.844], [9.893, 8.648, 15.088]]}, "run_times": ["melt and quench of 2 cells with the learned potential PET-MAD, 64 runs (172 atoms): 2,809 to 6,011 s each on 4 vCPUs (AMD EPYC, Intel Xeon).", "r²SCAN relaxation, 128 runs (172 atoms): 131 to 934 s each on 16 vCPUs (AMD EPYC, Intel Xeon).", "HSE06 single point, 4 runs (172 atoms): 763 to 1,164 s each on 16 vCPUs (Intel Xeon)."]}